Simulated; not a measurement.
{"step": "cyclo[CCCHCHCHCH]* → CCHCHCHCHC*", "face": "CsCl-type RuSi(110)", "about": "Part of a network of reactions for the thermal atomic layer deposition of RuSi on itself. The slab was cut from the crystal at rev-vdW-DF2's lattice (a = 2.931 Å), and is 6.3 Å thick, with its lowest 50% of atoms held and Ru and Si outermost. In rev-vdW-DF2 it had the lowest surface energy of 8 endings of 5 low-index faces that aren't polar, each in its smallest cell, at chemical potentials midway between those of the film's equilibria with its two neighbouring solids. In rev-vdW-DF2's tests of this slab with Cl, CO and an adatom, a finer k-mesh than the energies' moved an energy of adsorption by up to 0.03 eV (1.5%), a wider cell (where the site was the same) by 0.02 eV (1.1%), and more held layers by 0.04 eV (2.2%), where the percentages are of those energies' mean size. The film is taken to be this form of the crystal, though it may grow in another, or be amorphous.", "method": "Plane-wave PAW DFT in our DFT code. rev-vdW-DF2 made the structures and vibrations, from starts that learned potentials proposed, and r²SCAN+rVV10, optB88-vdW and RPBE are single points on those structures. optB88-vdW is close kin to rev-vdW-DF2, so their agreement shows little, and RPBE has no dispersion, so it binds large fragments too weakly. A star marks what is adsorbed. Each fragment is alone in its cell on a clean face, where a film that grows is crowded and rough. Energies are electronic, with no zero-point energy unless they say so. The slab is Ru32Si32, with its lowest 32 atoms held, in a cell of 0.97 nm² by 25 Å, with a dipole correction. Its k-mesh is 2×2 shifted for structures and 3×3 for energies, which are extrapolated from a Gaussian smearing of 0.2 eV. Each energy had a search for lower electronic states. rev-vdW-DF2's also tested for a magnet, and the other methods have spin only where it found one. Wavenumbers are with the slab held still, so by the reduced mass the stretch of a bond to one of its atoms is too low, by up to about half where that atom is much the lighter. Reactants and products are each at their lowest found, and apart, from runs that aren't among those timed here. Atoms count as bonded within 1.22 times the sum of their covalent radii plus 0.1 Å, and hollows of different stacking aren't told apart.", "search": "The learned potential PET-MAD began 18 scans and 40 guesses with the bonds half made, and refined the lowest, which it also tried at 24 other places. Another learned potential climbed from 32 copies of the lowest tops. DFT tried 3 of the lowest paths, and a lower one may exist. Moves between sites and conformers are taken to be faster than the step. One calculator jumped between all these structures, which is the likely cause of any warning on its trajectory's energy.", "known_errors": ["Against 15 barriers of small molecules on Ru, Rh, Ir and NiAl, derived from measurements (three are those of functionals that match molecular beams, one of them RPBE), the mean absolute error was 0.41 eV (46% of the mean size) in rev-vdW-DF2, 0.50 (55%) in r²SCAN+rVV10, 0.35 (39%) in optB88-vdW and 0.16 (18%) in RPBE. On average rev-vdW-DF2 put the 7 from the gas 0.56 eV (77%) too low, the 5 splittings on the surface 0.29 eV (31%) too low and the 3 recombinations 0.28 eV (22%) too high. In rev-vdW-DF2, 29 differences between them of over 0.2 eV (0.87 on average) were 58% off, and 86% had the right sign. So rev-vdW-DF2 missed our pass mark (0.2 eV and 25%, with differences under 50% off and 85% right in sign). RPBE met it. Trends between faces are barely tested. No measured case had a halogen, a precursor or a large ligand, or was on Mo or a silicide.", "A random 162 steps were searched again on PET-MAD alone, about three times as hard and from another seed. In rev-vdW-DF2 its top was over 0.1 eV lower (about 14% of a typical barrier) in 24, and that much higher in 11. Only 10 of the lower ones were converged saddles that lead to the products, and those were at most 0.5 eV lower.", "As a test of the program alone, VASP made r²SCAN+rVV10 single points on the same structures for 1099 steps of smaller fragments without spin. Its barriers differed from our DFT code's by a mean 0.004 eV (0.6% of their mean size), and by at most 0.03."], "outcome": "The top is a saddle that was converged on DFT's forces, with a negative curvature along its mode. DFT relaxations from its two sides gave the structures before and after it. Those could stop at 0.05 eV/Å, so either may be a shelf and no true minimum.", "top_above_the_reactants_eV": {"rev-vdW-DF2": 1.14, "r²SCAN+rVV10": 1.11, "optB88-vdW": 1.2, "RPBE": 1.47, "range": "0.36 eV, 29% of their mean size (0.09 eV without RPBE)"}, "reaction_energy_eV": {"rev-vdW-DF2": 0.52, "r²SCAN+rVV10": 0.49, "optB88-vdW": 0.64, "RPBE": 1.04, "range": "0.55 eV, 82% of their mean size (0.15 eV without RPBE)", "signs": "agree"}, "rates": {"about": "By transition-state theory, at kT/h over the highest in free energy of the top and the two sides, with no tunnelling, diffusion or count of equivalent paths. Where two fragments meet, a constant is per site, and is to be multiplied by both coverages. The adsorbate's atoms vibrate harmonically on a rigid slab, with imaginary modes and those under 50 cm⁻¹ raised to that, which understates the entropy of what is loosely bound.", "°C": [200, 300, 400], "forward": {"rev-vdW-DF2_zero_point_change_to_the_top_eV": -0.08, "rev-vdW-DF2_prefactor_over_the_top_at_300_°C_per_s": "3.3e+12", "log10_rate_constant_per_s": {"rev-vdW-DF2": [1.2, 3.2, 4.6], "r²SCAN+rVV10": [1.5, 3.5, 4.9], "optB88-vdW": [0.6, 2.7, 4.2], "RPBE": [-2.3, 0.4, 2.2], "range": [3.8, 3.1, 2.7], "range_without_RPBE": [0.9, 0.8, 0.7]}}, "backward": {"rev-vdW-DF2_zero_point_change_to_the_top_eV": -0.03, "rev-vdW-DF2_prefactor_over_the_top_at_300_°C_per_s": "3.0e+13", "log10_rate_constant_per_s": {"rev-vdW-DF2": [7.1, 8.2, 9.1], "r²SCAN+rVV10": [7.1, 8.2, 9.1], "optB88-vdW": [7.7, 8.7, 9.5], "RPBE": [9.2, 10.0, 10.5], "range": [2.1, 1.8, 1.4], "range_without_RPBE": [0.6, 0.5, 0.4]}}}, "in_rev-vdW-DF2": {"apart": {"cyclo[CCCHCHCHCH]*": "C to 1 Ru and 1 Si; C to 1 Ru", "CCHCHCHCHC*": "C to 2 Ru and 1 Si (×2); C to 1 Ru (×2)"}, "along_the_path": {"before": {"eV_against_the_top_on_the_structures_mesh": -1.09, "parting_C1–C2_Å": 1.44, "bonded": "C to 1 Ru and 1 Si (×2)"}, "top": {"eV_against_the_top_on_the_structures_mesh": 0.0, "parting_C1–C2_Å": 2.04, "bonded": "C to 2 Ru and 1 Si (×2)"}, "after": {"eV_against_the_top_on_the_structures_mesh": -0.31, "parting_C1–C2_Å": 2.8, "bonded": "C to 2 Ru and 1 Si (×2)"}}, "at_the_top": {"bonds_to_the_slab_Å": {"C1–Si(s)": [1.86], "C1–Ru(s)": [2.07, 2.45], "C2–Si(s)": [1.86], "C2–Ru(s)": [2.07, 2.45]}, "own_bonds_Å": {"C2–C3": 1.4, "C3–C5": 1.42, "C5–C7": 1.39, "C1–C9": 1.4, "C7–C9": 1.42}, "bader_charge_e": -1.75, "bader_charges_e": {"C1": -0.92, "C2": -0.92, "C3": -0.02, "C5": -0.01, "C7": -0.01, "C9": -0.02}, "work_function_eV": {"clean": 5.14, "with_it": 4.42}, "d_band_centre_of_the_bonded_atoms_when_clean_eV": -1.33, "largest_move_of_a_slab_atom_Å": 0.24, "wavenumbers_cm-1": "388i 83 83 166 291 298 329 466 486 550 620 677 694 787 807 880 938 974 1067 1180 1208 1214 1337 1395 1470 1497 3019 3021 3071 3087", "structure_Å": "C1 0.00 0.00 1.18; C2 -1.18 -1.67 1.18; C3 -1.08 -2.30 2.42; H4 -1.94 -2.88 2.79; C5 -0.01 -2.09 3.33; H6 0.06 -2.75 4.19; C7 0.79 -0.95 3.33; H8 1.44 -0.79 4.19; C9 0.64 0.13 2.42; H10 0.90 1.13 2.78; Si(s) -0.86 1.16 0.00; Ru(s) 1.90 0.87 -0.09; Ru(s) 0.38 -1.52 -0.17; Si(s) -2.56 -1.25 0.00; Ru(s) -1.37 -3.75 -0.09"}}, "run_times": ["a search for a fragment's poses with the learned potential PET-MAD (74 atoms): 703 s on 16 vCPUs (AMD EPYC).", "a search for a step's saddles with the learned potential PET-MAD (74 atoms): 283 s on 16 vCPUs (AMD EPYC).", "rev-vdW-DF2 search for a saddle and its ends in our DFT code, with the learned potential PET-MAD choosing the steps, 2 runs (74 atoms): 338 to 500 s each on 16 vCPUs (AMD EPYC, Intel Xeon).", "rev-vdW-DF2 relaxation of a slab in our DFT code (64 atoms): 22 s on 16 vCPUs (AMD EPYC).", "rev-vdW-DF2 single point on a slab in our DFT code, with a search for lower electronic states, 3 runs (64 to 74 atoms): 13 to 167 s each on 16 vCPUs (AMD EPYC).", "r²SCAN+rVV10 single point on a slab in our DFT code, with a search for lower electronic states, 2 runs (64 to 74 atoms): 79 to 185 s each on 16 vCPUs (AMD EPYC, Intel Xeon).", "optB88-vdW single point on a slab in our DFT code, with a search for lower electronic states, 2 runs (64 to 74 atoms): 22 to 42 s each on 16 vCPUs (AMD EPYC).", "RPBE single point on a slab in our DFT code, with a search for lower electronic states, 2 runs (64 to 74 atoms): 19 to 30 s each on 16 vCPUs (AMD EPYC).", "searches for saddles and their ends with a learned potential, and not DFT (74 atoms): 20 s on one shared H100.", "rev-vdW-DF2 force constants of an adsorbate by finite differences in our DFT code, 2 runs (74 atoms): 262 to 300 s each on 16 vCPUs (AMD EPYC)."]}